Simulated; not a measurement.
{"formula": "BaTiO3", "space_group": "C222_1", "property": "point defect", "of": {"defect": "Nb on Ti's site", "site": ["Ti", "4a", 0.0271, 0, 0]}, "method": {"name": "r²SCAN supercell at one k-point, searched from several starting structures in PBEsol, relaxed in VASP, given its energies by single points in our DFT code, corrected for its size, and set against HSE06's band edges", "program": "VASP 6.6.1 for the supercells' structures, with our DFT code for their energies, our DFT code for the band edges and the permittivity, and pydefect 0.10.1 for the correction", "known_error": "Twenty donors' levels were 0.15 eV from measured ones on average, but the seven deeper than 0.1 eV were 0.4 off and the worst 1.4; formation energies were 0.5 eV off for Schottky and Frenkel pairs, nearly all in halides, and a like calculation of neutral oxygen vacancies was 0.8 eV off. All those tests but the oxygen vacancies' had VASP's energies for the supercells, and not our DFT code's. The cells weren't relaxed again in our DFT code, which would usually change the energies only slightly."}, "notes": ["Only the nearest neighbours are listed, so longer bonds may be left out. In such a compound of Ti, HSE06's gap may be too wide as well as too narrow, and the levels' depths err with it. The edges' error also passes into the formation energies of charged states, and of those with a shallow or localised carrier.", "The remaining notes are on the crystal's structure and ground state.", "The crystal lies 6 meV per atom above another structure of this formula, a measured one (COD 9016624) in space group R3m.", "A real form can lie above another if it is made at high pressure or temperature. DFT can also misrank two forms, as r²SCAN puts rutile above anatase, and hcp Co above bcc.", "The gap in r²SCAN is typically 20 to 30% too narrow, by our tests."], "caution": "Some of these results are doubtful; see the notes after them.", "values": {"host_band_gap_eV": 3.6, "stable_charges": [1, 0], "further_charges_may_be_stable": true, "transition_levels": [{"charges": "+1/0", "above_valence_band_eV": 3.5, "below_conduction_band_eV": 0.1, "kind": "electron localised at the defect"}], "formation_energy_with_fermi_level_at_valence_band_top_eV": {"+1": -3.06, "0": 0.44}, "formation_energy_with_fermi_level_in_mid_gap_eV": -1.26, "growth_for_these_energies": {"favours_the_defect": "most", "chemical_potentials_from_elements_at_0_K_eV": {"Nb": -2.33, "Ti": -3.47}, "in_equilibrium_with": ["solid Ba₃Ti₂NbO₉ from Alexandria"]}, "unpaired_electrons": {"+1": 0, "0": 1}}, "structure": {"cell": {"a": 5.764, "b": 9.914, "c": 13.987}, "sites": [["Ba", "4b", 0, 0.0009, 0.25], ["Ba", "8c", 0.0146, 0.3343, 0.0966], ["Ti", "4a", 0.0271, 0, 0], ["Ti", "8c", 0.0237, 0.3314, 0.8461], ["O", "4b", 0, 0.5208, 0.25], ["O", "8c", 0.0004, 0.1644, 0.9196], ["O", "8c", 0.2244, 0.2557, 0.7532], ["O", "8c", 0.2473, 0.0822, 0.0806], ["O", "8c", 0.2489, 0.0844, 0.4191]], "relaxed_in": "r²SCAN", "starting_structure": "a calculated one from the Materials Project"}, "ground_state": {"method": "r²SCAN", "program": "our DFT code", "energy_above_hull_meV_per_atom": 6, "magnetic_order": "none"}, "notes_on_the_results": {"notes": ["Charges from +1 to −1 were calculated, in a supercell of 90 atoms whose images lie 9.9 Å apart. There, at one mean-value k-point, away from Γ, VASP relaxed eleven defect structures with PBEsol, and then, with r²SCAN, the best at each charge that the defect held. A relaxation stops, often at its first step in the second functional, once it is predicted to gain under 4 meV more in the first or 8 meV in the second, and that gain is counted. One that runs out of steps may have up to 50 meV left. The size correction (after Kumagai and Oba) uses a static permittivity taken as 29 to over 200 by axis. In our DFT code's perturbation theory with r²SCAN a polar vibration is too near zero in frequency to fix the permittivity, and that vibration is taken as real and very soft. Of two sites it is on the one that is lowest at a charge of +1, by 0.12 eV in PBEsol. Its other charges were started only there, and on another site its levels may differ.", "Aligned by the mean electrostatic potential, HSE06's valence-band top lies 0.72 eV below r²SCAN's, and its conduction-band bottom 0.42 eV above r²SCAN's, whose gap is 2.47 eV with the supercell's settings. Unless it is said below, a deep level stays put while those edges move, so its depth changes by that edge's shift.", "The formation energies and levels are from single points in our DFT code with r²SCAN, at the same k-point, on the structures that VASP relaxed: the perfect cell's and the defect's at a charge of +1, and also as the trapped electron distorts it. The elements' energies are our DFT code's too, as the chemical potentials are. The structures, the spins and the orbitals that decide which states count are VASP's. So are r²SCAN's own gap and band edges above.", "At the level (+1/0) the electron is localised on a pair of Ti that were 2.68 Å apart. Its energy is taken from the orbital that it fills, in the distorted cell with that orbital empty, since r²SCAN would spread it out, and moves with the conduction-band bottom from r²SCAN to HSE06. It isn't known whether the defect can turn negative, since no starting structure put a second electron into the first one's distortion.", "At a charge of +1, it has 6 O at 1.97 to 2.06 Å, where Ti had 6 O at 1.88 to 2.12 Å. At a charge of 0 the defect has the localised electron. It is shared by two Ti, which close from 2.68 to 2.56 Å and hold 31% and 29% of its orbital.", "Where Nb has a partly filled d or f shell, its levels are less sure, since r²SCAN misplaces such a shell. At a charge of −1 the extra electrons spread widely from each of the search's usual starting structures that settled in PBEsol, whose conduction band lies too low. So four distorted starting structures were relaxed again at a k-point where that band lies 0.19 eV higher. None gave a settled structure with those electrons localised in the gap. A DX centre isn't ruled out.", "These further numbers aren't settled. The distortion that traps the electron costs 0.58 eV, so that its light would peak at 2.92 eV.", "O₂ is taken as no richer than at 1000 K and 1 bar, and all else is at 0 K. With the Fermi level less than 3.06 eV above the valence-band top its energy is below zero, so it would form until it had pushed the Fermi level back."]}, "run_times": {"this_property": ["Our DFT code, r²SCAN single point (30 atoms, 24 k-points): 22 s on 4 vCPUs (AMD EPYC).", "Our DFT code, HSE06 single point (30 atoms, 32 k-points): 3.1 min on 16 vCPUs (AMD EPYC).", "Our DFT code, r²SCAN single point with band energies (30 atoms, 75 k-points, bands at 4 k-points): 14 s on 16 vCPUs (AMD EPYC).", "Our DFT code, r²SCAN DFPT Γ-point phonons, permittivity and Born charges with their ground state (30 atoms, 48 k-points, further k-points of its own for the field's response): 2.5 min on 16 vCPUs (AMD EPYC).", "Our DFT code, r²SCAN DFPT Γ-point phonons with their ground state (30 atoms, 192 k-points): 8.7 min on 16 vCPUs (AMD EPYC).", "pydefect, finite-size charge corrections, 18 runs: 2 to 5 s each on 4 vCPUs, summing to 60 s.", "Our DFT code, r²SCAN single point, 3 runs (90 atoms, 1 k-point): from 25 s to 45 s (both of those: charged cell) on 4 vCPUs (Intel Xeon), summing to 1.8 min.", "Our DFT code, r²SCAN single point with band energies (30 atoms, 75 k-points, bands at 13 k-points): 40 s on 4 vCPUs (Intel Xeon).", "Its runs, timed or not, include those on the perfect crystal, and any on an element, but not those behind its hull of competing phases."]}}